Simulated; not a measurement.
{"material": "Hf0.5Zr0.5O2 with Ba on 6.25% of the cation sites and compensating vacancies on 3.12% of the O sites, as a (111) film at +2% biaxial strain", "series": ["Hf0.5Zr0.5O2 with n Ba on cation sites and n anion vacancies, in a cell of 32 formula units, as a (111) film at +2% strain: the number n changes", "Hf0.5Zr0.5O2 with 2 X on cation sites and 2 anion vacancies, in a cell of 32 formula units, as a (111) film at +2% strain: the element X changes", "Hf0.5Zr0.5O2 with 2 Ba on cation sites and 2 anion vacancies, in a cell of 32 formula units, as a (111) film: the strain changes", "Fluorite oxides with 2 Ba on cation sites and 2 anion vacancies, in a cell of 32 formula units, as a (111) film at +2% strain: the host changes"], "method": "Plane-wave PAW DFT in our DFT code, with static nuclei, in a neutral periodic cell of 32 formula units, Hf15Zr15Ba2O62. Structures were searched with the learned potential PET-MAD, which also proposed the steps, and relaxed on r²SCAN+rVV10's forces at the k-point (¼, ¼, ¼). Values in r²SCAN, PBEsol and LDA are each relaxed again in that functional, on its own lattice, and HSE06's are single points on the r²SCAN+rVV10 structures. Energies, gaps and charges are taken on four k-points that include Γ, after a search for lower electronic states, which also tries spin in the main method, and in the others if the gap is narrow. A gap is between the last filled and the first empty level there, a defect's included. The smooth cutoff is centred at 570 eV, or 510 eV in HSE06. The film is a bulk cell with no surfaces, whose plane is held at this strain from the same composition's stress-free polar phase (positive is tensile). It can stretch and shear out of that plane. The polar phase's long axis is a, its polar and spacer layers alternate along b, and its polar axis is c. Space groups are those of the pure oxides. The starting state was tested for a plateau by relaxing its atoms further, towards 0.001 eV/Å, and then its cell if they moved, and any fall of over 0.5 meV per formula unit was kept. The reversed states and any minimum on a route weren't tested so. The cations are in one fixed quasi-random arrangement. Coordinations are Hoppe's effective ones, with their weighted bond lengths. The dopants' and vacancies' sites aren't searched again in the reversed state, so it can differ in energy. Uniform reversal is a climbing elastic band on which the rows of anions along c are held in step, as is the ions' net shift along a and b. The atoms are otherwise free. A barrier is its top over the starting state. That top wasn't tested for a second unstable direction, so a lower way may lie beside it. The polarisation is half the charge that a reversal moves along c, by Berry phases. Those phases, and the images' and the reversed state's energies, are at (¼, ¼, ¼). The steepest slope is the field along c at which the band's own path would run downhill throughout. Nothing is relaxed in a field, so it only estimates the intrinsic coercive field. Real films switch by nuclei and moving walls, at lower fields. The free path holds no atoms, and its barrier depends on the cell's size. It was searched with PET-MAD, on which its way between the saddles rests. The other methods have only the saddle that is highest in the main one.", "known_errors": ["The checks against measurements give mean differences, for r²SCAN+rVV10 unless another method is named. Our marks were set beforehand. A value's is in brackets, and changes between compositions or stresses have to be within 50% of their size, with 80% going the right way.", "The polarisation by the tetragonal route, against spontaneous ones inferred from Y-doped HfO2 films: 12% off on 3 values (mark 20%). This met our marks.", "That polarisation, against √3 times the remanent one of (111) HfO2 films with Ce, Y or Zr: 2.1 times as large on 5 values (mark 20%); the changes are 46% off; 2 of 2 go the right way. This missed our marks. A remanent value counts only the part of a film that is polar and switches.", "The steepest slope of a uniform reversal's energy against its polarisation, on the route where it's least, against the coercive fields along c of (111) HfO2 films with Ce, Y or Zr: 7.7 times as large on 5 values (mark 50%). This missed our marks. Films switch by nuclei and moving walls.", "Barriers have no measured values. Other dopants weren't checked, nor the effects of vacancies or strain.", "VASP's r²SCAN+rVV10 differs by 4% on 22 barriers (of 74 meV per formula unit on average).", "In undoped crystals, on 24 barriers (of 106 meV per formula unit on average), the differences from the RPA are 5% for r²SCAN+rVV10, 7% for r²SCAN, 5% for PBEsol, 9% for LDA and 12% for HSE06.", "The free path is searched twice, the second time harder, and the lower sound one is kept. ", "Our DFT code warns that the Berry phases' mesh is coarse, but 2×2×4 k-points changed 15 polarisations by 0.3% at most.", "Another quasi-random arrangement of the dopants changed 48 uniform barriers by 11% on average, and 37 meV per formula unit at most."], "doubts": ["Some of these results are doubtful; see the notes after them."], "starting_state": {"r²SCAN+rVV10": {"a_b_c_A": [5.291, 5.084, 5.158], "angles_deg": [91.3, 92.0, 91.8], "volume_per_cation_site_A3": 34.64, "by_element": {"Ba": {"coordination": 7.4, "bond_A": 2.645, "bader_charge_e": 1.54}, "Hf": {"coordination": 6.5, "bond_A": 2.128, "bader_charge_e": 2.72}, "Zr": {"coordination": 6.4, "bond_A": 2.146, "bader_charge_e": 2.68}, "O": {"coordination": 3.2, "bond_A": 2.139, "bader_charge_e": -1.36}}, "mean_anion_shifts_from_fluorite_A": {"tetragonal_along_a": 0.339, "polar_along_c": 0.208, "antipolar_along_c": 0.203}, "mean_stress_in_the_plane_GPa": 3.0}, "gap_eV": {"r²SCAN+rVV10": 4.17, "HSE06": 5.27}}, "uniform_reversal": {"by the tetragonal structure": {"motion": "The threefold oxygens go back through their fluorite sites, and the same layers end polar.", "no_band_to_a_reversed_state": "In r²SCAN+rVV10 the reversed state relaxed to a structure nearer to the tetragonal phase. It ended 0.33 Å rms from the pure tetragonal phase, with 2 atoms over 0.7 Å from its sites, and 16% of the way to the antipolar phase.", "r²SCAN+rVV10": {"tetragonal_minimum": "a distorted one, in which only 49% of the Hf and Zr that could have eight bonds keep them", "anions'_mean_travel_against_the_cations_A": 0.181, "effective_charge_of_an_anion_over_that_travel_e": -1.97, "images": {"charge_switched_uC_per_cm2": [0.0, 4.7, 9.7, 14.8, 20.1, 26.6, 32.0], "energy_meV_per_formula_unit": [0.0, 3.1, 10.6, 18.7, 21.8, 19.8, 18.2], "largest_force_left_eV_per_A": 0.03}}, "top": {"r²SCAN+rVV10": {"a_b_c_A": [5.279, 5.115, 5.134], "angles_deg": [91.3, 92.4, 91.6], "volume_per_cation_site_A3": 34.6, "by_element": {"Ba": {"coordination": 7.5, "bond_A": 2.611, "bader_charge_e": 1.54}, "Hf": {"coordination": 6.2, "bond_A": 2.116, "bader_charge_e": 2.72}, "Zr": {"coordination": 6.3, "bond_A": 2.142, "bader_charge_e": 2.68}, "O": {"coordination": 3.1, "bond_A": 2.134, "bader_charge_e": -1.36}}, "mean_anion_shifts_from_fluorite_A": {"tetragonal_along_a": 0.309, "polar_along_c": 0.092, "antipolar_along_c": 0.106}, "mean_stress_in_the_plane_GPa": 1.3}, "gap_eV": {"r²SCAN+rVV10": 4.36, "HSE06": 5.49}}}, "with the layers changing roles": {"motion": "The spacer layers turn polar as the polar ones turn into spacers. Halfway is the Pbcn structure, or the tetragonal one where the antipolar shift vanishes.", "no_band_to_a_reversed_state": "In r²SCAN+rVV10 the reversed state distorted past our own limits for counting it as that phase, or changed its variant. It ended 0.39 Å rms from the pure polar phase, with 6 atoms over 0.7 Å from its sites, and 33% of the way to the monoclinic phase."}, "across the cation planes": {"motion": "The threefold oxygens go on through a plane of cations, by the Pbcm structure. That moves charge the opposite way to the other two routes.", "barrier_meV_per_formula_unit": {"r²SCAN+rVV10": 137.2, "r²SCAN": 147.6, "PBEsol": 138.5, "LDA": 140.5, "HSE06": 158.6}, "polarisation_uC_per_cm2": {"r²SCAN+rVV10": 70.2, "r²SCAN": 72.7, "PBEsol": 71.2, "LDA": 70.6}, "steepest_slope_as_a_field_there_and_back_MV_per_cm": {"r²SCAN+rVV10": [14.1, 15.3], "r²SCAN": [14.6, 15.4], "PBEsol": [14.4, 15.3], "LDA": [15.0, 16.4]}, "reversed_state's_energy_meV_per_formula_unit": {"r²SCAN+rVV10": 7.6, "r²SCAN": 7.7, "PBEsol": 8.5, "LDA": 11.5}, "r²SCAN+rVV10": {"polarisation_normal_to_the_film_uC_per_cm2": 39.5, "anions'_mean_travel_against_the_cations_A": 0.772, "effective_charge_of_an_anion_over_that_travel_e": -2.03, "images": {"charge_switched_uC_per_cm2": [0.0, 7.4, 16.5, 28.7, 41.6, 57.2, 76.6, 97.6, 115.9, 130.9, 140.4], "energy_meV_per_formula_unit": [0.0, 7.4, 21.9, 52.8, 89.3, 122.2, 136.9, 114.6, 62.9, 18.1, 7.6], "largest_force_left_eV_per_A": 0.07}}, "top": {"r²SCAN+rVV10": {"a_b_c_A": [5.378, 5.019, 5.114], "angles_deg": [92.6, 91.5, 91.5], "volume_per_cation_site_A3": 34.44, "by_element": {"Ba": {"coordination": 7.3, "bond_A": 2.659, "bader_charge_e": 1.54}, "Hf": {"coordination": 6.0, "bond_A": 2.117, "bader_charge_e": 2.71}, "Zr": {"coordination": 6.0, "bond_A": 2.136, "bader_charge_e": 2.66}, "O": {"coordination": 3.0, "bond_A": 2.12, "bader_charge_e": -1.35}}, "mean_anion_shifts_from_fluorite_A": {"tetragonal_along_a": 0.346, "polar_along_c": 0.629, "antipolar_along_c": 0.619}, "mean_stress_in_the_plane_GPa": 5.9}, "gap_eV": {"r²SCAN+rVV10": 3.98, "HSE06": 5.02}}}}, "lowest_free_path_found": {"search": "PET-MAD relaxed 2 paths, towards 1 reversed state. The one that was kept, by its r²SCAN+rVV10 top, began as the route across the cation planes, taken by single rows of oxygen. It has 10 high summits in PET-MAD, of which r²SCAN+rVV10 refined 2.", "barrier_meV_per_formula_unit": {"r²SCAN+rVV10": 40.3, "r²SCAN": 42.8, "PBEsol": 39.4, "LDA": 42.4, "HSE06": 42.2}, "PET-MAD": {"deepest_well_on_the_way_under_both_polar_states_meV_per_formula_unit": 10}, "r²SCAN+rVV10": {"barrier_eV_per_cell": 1.29, "barrier_over_the_lowest_uniform_one": 0.29, "rows_of_oxygen_at_the_top": {"under a fifth of the way": 0, "on their way": 2, "over four fifths of the way": 6}}, "top": {"r²SCAN+rVV10": {"a_b_c_A": [5.32, 5.082, 5.187], "angles_deg": [91.0, 91.3, 91.5], "volume_per_cation_site_A3": 35.03, "by_element": {"Ba": {"coordination": 7.6, "bond_A": 2.661, "bader_charge_e": 1.55}, "Hf": {"coordination": 6.4, "bond_A": 2.134, "bader_charge_e": 2.72}, "Zr": {"coordination": 6.3, "bond_A": 2.15, "bader_charge_e": 2.67}, "O": {"coordination": 3.2, "bond_A": 2.142, "bader_charge_e": -1.35}}, "mean_anion_shifts_from_fluorite_A": {"tetragonal_along_a": 0.285, "polar_along_c": 0.905, "antipolar_along_c": 0.906}, "mean_stress_in_the_plane_GPa": 7.1}, "gap_eV": {"r²SCAN+rVV10": 4.18, "HSE06": 5.28}}}, "changes": {"from": "Hf0.5Zr0.5O2 with Ba on 6.25% of the cation sites and compensating vacancies on 3.12% of the O sites, as a (111) film at 0% biaxial strain", "the barrier to uniform reversal across the cation planes, in meV per formula unit": {"r²SCAN+rVV10": 11.5, "r²SCAN": 13.2, "PBEsol": 12.4, "LDA": 14.5, "HSE06": 11.5, "methods_agree_on_the_sign": "yes"}, "the barrier on the lowest free path found, in meV per formula unit": {"r²SCAN+rVV10": 16.9, "r²SCAN": 14.3, "PBEsol": 14.1, "LDA": 19.2, "HSE06": 9.4, "methods_agree_on_the_sign": "yes", "note": "The other case's record lists a doubt on this."}, "the polarisation that reverses across the cation planes, in μC/cm²": {"r²SCAN+rVV10": 10.2, "r²SCAN": 10.9, "PBEsol": 10.6, "LDA": 10.6, "methods_agree_on_the_sign": "yes"}}, "r²SCAN+rVV10_structure_at_the_top_across_the_cation_planes": {"cell_A": [[10.751, -0.237, -0.223], [-0.055, 10.035, -0.223], [-0.055, -0.237, 10.225]], "fractional_positions": {"Ba": "0.9927 0.9766 0.9663; 0.2514 0.4680 0.2157", "Hf": "0.0178 0.0097 0.4761; 0.9793 0.2441 0.7221; 0.0212 0.5079 0.4635; 0.9929 0.7259 0.2305; 0.2662 0.2361 0.4888; 0.2670 0.7419 0.4795; 0.5012 0.2325 0.2323; 0.4902 0.2324 0.7211; 0.5074 0.5198 0.9774; 0.5124 0.5196 0.4732; 0.4828 0.7433 0.2404; 0.7371 0.0158 0.7108; 0.7635 0.2440 0.9709; 0.7682 0.2538 0.4766; 0.7492 0.7345 0.9885", "Zr": "0.9819 0.2385 0.2447; 0.0131 0.5240 0.9515; 0.9864 0.7409 0.7040; 0.2355 0.0117 0.2141; 0.2333 0.0148 0.7113; 0.2541 0.2385 0.9626; 0.2325 0.5053 0.7198; 0.2684 0.7445 0.9793; 0.5129 0.0187 0.9727; 0.5195 0.0130 0.4700; 0.4807 0.7473 0.7335; 0.7392 0.0137 0.2098; 0.7341 0.5084 0.2263; 0.7293 0.5142 0.7149; 0.7620 0.7357 0.4812", "O": "0.1394 0.1904 0.1104; 0.1307 0.1492 0.3508; 0.1201 0.1539 0.5962; 0.1227 0.1511 0.8351; 0.0290 0.4277 0.2617; 0.1892 0.4153 0.4852; 0.0489 0.4329 0.7191; 0.1836 0.4253 0.9338; 0.1107 0.6581 0.0892; 0.1235 0.6590 0.3565; 0.1284 0.6445 0.5953; 0.1203 0.6739 0.8442; 0.0616 0.9143 0.2223; 0.1930 0.9253 0.4754; 0.0629 0.9239 0.6948; 0.2171 0.9298 0.9945; 0.3825 0.1105 0.1038; 0.3740 0.1109 0.3477; 0.3799 0.1008 0.5967; 0.3758 0.1104 0.8494; 0.4296 0.3377 0.4466; 0.3127 0.3230 0.7098; 0.4143 0.3510 0.0246; 0.3886 0.6289 0.0953; 0.3849 0.6147 0.3593; 0.3768 0.6033 0.6020; 0.3698 0.5971 0.8498; 0.3144 0.8363 0.2351; 0.4431 0.8339 0.4725; 0.3070 0.8327 0.7151; 0.4481 0.8325 0.9434; 0.6246 0.1578 0.0990; 0.6300 0.1463 0.3481; 0.6237 0.1572 0.5942; 0.6188 0.1503 0.8478; 0.5514 0.4257 0.2333; 0.6851 0.4301 0.4830; 0.5544 0.4185 0.7137; 0.6767 0.4194 0.9801; 0.6213 0.6516 0.1019; 0.6286 0.6515 0.3482; 0.6232 0.6569 0.6031; 0.6213 0.6476 0.8517; 0.5623 0.9239 0.2147; 0.6930 0.9200 0.4790; 0.5619 0.9258 0.7077; 0.6960 0.9269 0.9832; 0.8633 0.1337 0.1040; 0.8780 0.0889 0.3486; 0.8754 0.1008 0.5943; 0.8549 0.1255 0.8358; 0.7970 0.3297 0.2664; 0.9463 0.3218 0.4817; 0.8045 0.3355 0.6976; 0.9292 0.3453 0.9539; 0.8713 0.5996 0.0979; 0.8695 0.6108 0.3513; 0.8715 0.5995 0.5979; 0.8703 0.6238 0.8525; 0.8239 0.8345 0.1833; 0.9366 0.8270 0.4969; 0.8244 0.8487 0.7571"}}, "notes_on_the_results": {"doubts": ["The cell that is listed as the polar phase is strongly distorted, and lies 27% of the way to the tetragonal phase. The other energies count from it."]}, "run_times": ["tighter r²SCAN+rVV10 relaxations of the phases in our DFT code, 6 runs (94 atoms): 60 to 125 s each on 8 vCPUs (AMD EPYC 9755, Intel Xeon).", "one route's r²SCAN+rVV10 relaxations and elastic bands in our DFT code, with starts and steps from PET-MAD, 3 runs (94 atoms): 345 to 1,170 s each on 8 vCPUs (AMD EPYC 9755).", "a search for paths with PET-MAD, and its r²SCAN+rVV10 saddles in our DFT code, 2 runs (94 atoms): 846 to 1,023 s each on 16 vCPUs (AMD EPYC 9755, Intel Xeon 6975P-C).", "r²SCAN+rVV10 single points in our DFT code, with a search for lower electronic states and Bader charges (94 atoms): 2,096 s on 8 vCPUs (AMD EPYC 9755).", "the phases, bands and saddle relaxed again in r²SCAN, in our DFT code, with steps from PET-MAD (94 atoms): 979 s on 8 vCPUs (AMD EPYC 9755).", "tighter r²SCAN relaxations of the phases in our DFT code (94 atoms): 386 s on 8 vCPUs (AMD EPYC 9755).", "r²SCAN single points in our DFT code, with a search for lower electronic states (94 atoms): 991 s on 8 vCPUs (AMD EPYC 9755).", "the phases, bands and saddle relaxed again in PBEsol, in our DFT code, with steps from PET-MAD (94 atoms): 867 s on 8 vCPUs (AMD EPYC 9755).", "tighter PBEsol relaxations of the phases in our DFT code (94 atoms): 394 s on 8 vCPUs (AMD EPYC 9755).", "PBEsol single points in our DFT code, with a search for lower electronic states (94 atoms): 199 s on 8 vCPUs (AMD EPYC 9755).", "the phases, bands and saddle relaxed again in LDA, in our DFT code, with steps from PET-MAD (94 atoms): 880 s on 8 vCPUs (AMD EPYC 9755).", "tighter LDA relaxations of the phases in our DFT code (94 atoms): 252 s on 8 vCPUs (AMD EPYC 9755).", "LDA single points in our DFT code, with a search for lower electronic states (94 atoms): 168 s on 8 vCPUs (AMD EPYC 9755).", "HSE06 single points in our DFT code, with a search for lower electronic states, 2 runs (94 atoms): 14 to 70 s each on one H100.", "r²SCAN+rVV10 single points in our DFT code, with a search for lower electronic states and Berry phases (94 atoms): 1,187 s on 8 vCPUs (AMD EPYC 9755).", "r²SCAN single points in our DFT code, with a search for lower electronic states and Berry phases (94 atoms): 664 s on 8 vCPUs (AMD EPYC 9755).", "PBEsol single points in our DFT code, with a search for lower electronic states and Berry phases (94 atoms): 187 s on 8 vCPUs (AMD EPYC 9755).", "LDA single points in our DFT code, with a search for lower electronic states and Berry phases (94 atoms): 203 s on 8 vCPUs (AMD EPYC 9755)."]}